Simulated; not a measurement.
{"formula": "MgPd3Al3", "space_group": "R-3m", "property": "plasma frequency and Fermi velocity", "method": {"name": "r²SCAN", "program": "The DFT code and BoltzTraP2 26.3.1", "known_error": "In our tests on 28 metals, its plasma frequencies missed the measured ones by 13% in the median and were mostly too high, most of all in the magnets Fe and FeSn, at 1.7 and 2.6 times the measured."}, "notes": ["BoltzTraP2 interpolated the bands from 1469 irreducible k-points. The sums over the Fermi surface are at 300 K, without spin–orbit coupling. The plasma frequency is Drude's, unscreened. All electrons are taken to have one mean free path λ, which isn't calculated. Correlations that make electrons heavier are left out."], "structure": {"cell": {"a": 8.68, "c": 5.167}, "sites": [["Mg", "3a", 0, 0, 0], ["Pd", "9d", 0.5, 0, 0.5], ["Al", "9e", 0.5, 0, 0]], "relaxed_in": "r²SCAN", "starting_structure": "a calculated one from the Alexandria database"}, "values": {"plasma_frequency_eV": 7.22, "rms_fermi_velocity_1e5_m_per_s": 9.1, "resistivity_times_mean_free_path_1e-16_ohm_m2": 9.0, "lowest_plasma_frequency_eV": 7.22, "highest_plasma_frequency_eV": 7.23, "resistivity_times_mean_free_path_along_best_axis_1e-16_ohm_m2": 8.73, "resistivity_times_mean_free_path_along_worst_axis_1e-16_ohm_m2": 9.13}, "ground_state": {"method": "r²SCAN", "program": "dft", "energy_above_hull_meV_per_atom": 110, "magnetic_order": "none"}, "notes_on_the_results": {"notes": ["The plasma frequency is 7.23 eV in the ab plane and 7.22 along c, with a root mean square of 7.22. On their own k-mesh, these sums have 0.39 states per eV and atom at the Fermi level.", "The resistivity times λ is 9.13 × 10⁻¹⁶ Ω m² in the ab plane and 8.73 along c, with a harmonic mean of 9.00."]}, "run_times": {"this_property": ["r²SCAN single point with band energies, 2 runs (7 atoms, 8×8×8 k-mesh): 7 s (bands at 85 k-points) and 10 s (bands at 231 k-points) on 4 vCPUs (AMD EPYC).", "r²SCAN single point with band energies, 5 runs (7 atoms, 8×8×8 k-mesh): from 8 s (bands at 320 k-points) to 12 s (bands at 1,469 k-points) on 16 vCPUs (AMD EPYC), summing to 48 s.", "BoltzTraP2, band interpolation and Boltzmann transport, 4 runs (7 atoms, 3 bands): from 11 s (580 irreducible k-points) to 21 s (1,469 irreducible k-points) on 4 vCPUs, summing to 59 s.", "Together these used 18 vCPU-minutes."]}}